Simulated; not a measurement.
{"formula": "Rb2TlGa3F12", "space_group": "R-3m", "property": "Bader charges", "method": {"name": "r²SCAN, with Bader's analysis of the density", "program": "our DFT code", "known_error": "In our tests on over 100 crystals, our DFT code's and VASP's mean charges of an element differed by 0.01 e in the median, and by about 0.3 e at most, in perchlorates, where our DFT code's match a calculation with all the electrons."}, "notes": ["A Bader charge is not an oxidation state: in a salt it's usually smaller, and in an alloy it also counts how the atoms share the space.", "Our own script averages the atoms' charges, and gives any maximum of the density on a bond between two like atoms of a non-metal or metalloid to those atoms.", "The values leave out spin–orbit coupling.", "The remaining notes are on the crystal's structure and ground state.", "Without spin–orbit coupling, the gap in r²SCAN of a halide of Tl or Pb is typically about 10% too narrow."], "values": {"mean_charges_e": {"Rb": 0.94, "Tl": 0.9, "Ga": 2.2, "F": -0.78}, "mean_basin_volumes_Å3": {"Rb": 28.9, "Tl": 26.3, "Ga": 6.5, "F": 14.9}}, "structure": {"cell": {"a": 7.334, "c": 18.236}, "sites": [["Rb", "6c", 0, 0, 0.3818], ["Tl", "3a", 0, 0, 0], ["Ga", "9d", 0.5, 0, 0.5], ["F", "18h", 0.128, 0.872, 0.1506], ["F", "18h", 0.1401, 0.8599, 0.7352]], "relaxed_in": "r²SCAN", "starting_structure": "a calculated one from the Alexandria database"}, "ground_state": {"method": "r²SCAN", "program": "our DFT code", "energy_above_hull_meV_per_atom": 13, "magnetic_order": "none"}, "run_times": {"this_property": ["Our DFT code, r²SCAN single point with Bader charges (18 atoms, 5×5×5 k-mesh): 26 s on 4 vCPUs (Intel Xeon)."]}}